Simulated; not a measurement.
{"formula": "FeF2", "space_group": "P4_2/mnm", "property": "the elastic constants, and the bulk, shear and Young's moduli", "method": {"name": "small strains, starting from the crystal as relaxed in revPBE+D3", "program": "our DFT code", "run_in": "revPBE+D3", "as_run": ["Our DFT code strained the relaxed crystal, in revPBE+D3."], "in_general": "The cell is strained slightly along each independent direction, its atoms are relaxed, and the elastic constants are read from the stresses, in the ground state's own method and magnetic order. The moduli are Hill's means for a dense polycrystal at 0 K. They say how a perfect crystal gives at first, and nothing of when it yields or breaks. Our DFT code, VASP or ABINIT gives the forces and stresses, and our own scripts fit the constants to them. Outside our DFT code they also relax the atoms, and they correct VASP's stress for its cutoff."}, "notes": ["Our DFT code strained the relaxed crystal, in revPBE+D3."], "caution": "Some of these results are doubtful; see the notes after them.", "values": {"bulk_modulus_in_GPa": 94, "shear_modulus_in_GPa": 31, "Young's_modulus_in_GPa": 83}, "structure": {"cell": {"a": 4.71, "c": 3.369}, "sites": [["Fe", "2a", 0, 0, 0], ["F", "4f", 0.2987, 0.2987, 0]], "relaxed_in": "revPBE+D3", "starting_structure": "a measured one from the Crystallography Open Database"}, "notes_on_the_results": {"notes": ["Elastic constants in GPa (atoms relaxed under strains of about 1%, x along a and y in the plane of a and b): C₁₁ = 109, C₁₂ = 85.1, C₁₃ = 77.6, C₃₃ = 149, C₄₄ = 32.0, C₆₆ = 72.0.", "A polycrystal, by Hill's mean: bulk modulus 93.6 GPa, shear modulus 30.9 GPa, Young's modulus 83.4 GPa, Poisson's ratio 0.35. The crystal is so anisotropic that the mean is only a rough guide, since Reuss's and Voigt's bounds put the shear modulus between 26.1 and 35.7 GPa."], "on_the_method": {"caveats": ["D3's coefficients change steeply with this crystal's size, which may have given it a false cell, energy, modulus or magnetic order."]}}, "run_times": {"this_calculation": ["Our DFT code, revPBE+D3 relaxation in a fixed cell for the elastic constants, 5 runs (6 atoms, 686 k-points, spin-polarised): from 5 s (1 step) to 37 s (5 steps) on 16 vCPUs (AMD EPYC), summing to 80 s."]}}